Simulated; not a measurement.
{"formula": "BiMgVO5", "space_group": "P2_1/c", "property": "point defect", "of": {"defect": "Bi on Mg's site"}, "method": {"name": "HSE06 supercell at one k-point, with the atoms held where r²SCAN left them after a search in PBEsol, and corrected for its size", "program": "VASP 6.6.1, with our DFT code for the band gap and the permittivities, and pydefect 0.10.1 for the correction"}, "notes": ["Charges from +3 to −1 were calculated, in a supercell of 96 atoms whose images lie 10.4 Å apart. There, at one mean-value k-point, away from Γ, VASP relaxed 18 defect structures with PBEsol, and then, with r²SCAN, the best at each charge that the defect held. A relaxation stops, often at its first step in the second functional, once it is predicted to gain under 4 meV more in the first or 8 meV in the second, and that gain is counted. One that runs out of steps may have up to 50 meV left. The size correction (after Kumagai and Oba) uses a static permittivity of 9 to 22 by axis.", "Only the nearest neighbours are listed, so longer bonds may be left out.", "In such a compound of Bi and V, HSE06's gap may be too wide as well as too narrow, and the levels' depths err with it.", "The remaining notes are on the crystal's structure and ground state.", "With spin–orbit coupling a gap in r²SCAN is usually too narrow, so it needn't be nearer the real one than the gap without."], "caution": "Some of these results are doubtful; see the notes after them.", "structure": {"cell": {"a": 5.31, "b": 11.605, "c": 7.847, "beta": 113.03}, "sites": [["Bi", "4e", 0.0656, 0.0947, 0.1796], ["Mg", "4e", 0.4491, 0.079, 0.8236], ["V", "4e", 0.1897, 0.6492, 0.9732], ["O", "4e", 0.1493, 0.1729, 0.6311], ["O", "4e", 0.2373, 0.0261, 0.9837], ["O", "4e", 0.2569, 0.5731, 0.1741], ["O", "4e", 0.2958, 0.5699, 0.8261], ["O", "4e", 0.3261, 0.7145, 0.5155]], "relaxed_in": "r²SCAN", "starting_structure": "a calculated one from the Materials Project"}, "values": {"host_band_gap_eV": 4.4, "stable_charges": null, "transition_levels": [{"charges": "+3/+1", "above_valence_band_eV": null, "below_conduction_band_eV": null}, {"charges": "+1/0", "above_valence_band_eV": 3.86, "below_conduction_band_eV": 0.53}]}, "ground_state": {"method": "r²SCAN", "program": "our DFT code", "energy_above_hull_meV_per_atom": 0, "magnetic_order": "none"}, "notes_on_the_results": {"notes": ["VASP then ran HSE06 on five of the defect's structures and on the perfect cell, with the atoms held. Those are the states that were stable in r²SCAN or might become so, and the hybrid hasn't tested any other charge. The valence-band top is the perfect cell's highest level, moved by r²SCAN's step from its k-point to the true top, and the gap of 4.4 eV is HSE06's by our DFT code. These values leave out spin–orbit coupling, which narrows the ground state's gap by 0.11 eV.", "The study in r²SCAN has these doubts. At a charge of +3, but for the move of the valence-band top to HSE06's, holes are bound hardly more deeply than in the perfect crystal, if at all, and may lie on the host. So that charge isn't counted. Whether a charge more positive than +1 is stable isn't known, since that turns on an energy that this method can't give. The hybrid ran only on its structures, so a level beside a charge of +3 isn't settled here either.", "As the Fermi level rises through the gap, the defect's charge seems to go from +3 to +1, then 0. (+3/+1) isn't settled, and came out 0.93 eV above the valence-band top and 3.47 eV below the conduction-band bottom. It takes more than one electron at once (negative U), and there the charge +2 lies 0.17 eV higher. (+1/0) lies 3.86 eV above the valence-band top and 0.53 eV below the conduction-band bottom. No negative state was found to be stable in the gap (though the crossing (0/−1) lies only 0.19 eV inside the conduction band).", "Counting from the valence-band top, the study from r²SCAN's energies, in the same gap, has (+3/+1) at 0.92 eV; (+1/0) at 4.14 eV. Not all of that study's levels are settled.", "At a charge of +3, it has 6 O at 2.08 to 2.13 Å, where Mg had 6 O at 2.03 to 2.14 Å. At a charge of +1, it has 6 O at 2.24 to 2.39 Å, where Mg had 6 O at 2.03 to 2.14 Å. At a charge of 0, with one unpaired electron and 82% of the atoms' spin on one V, it has 6 O at 2.25 to 2.37 Å, where Mg had 6 O at 2.03 to 2.14 Å.", "At a charge of 0, HSE06 leaves a force of 3.0 eV/Å, net of any in the perfect cell, on an atom, so that state might gain up to some tenths of an eV by relaxing.", "The remaining notes are on the crystal's structure and ground state.", "Learned potentials relaxed some other structures of this formula and put them higher, and DFT didn't calculate them, so one may still be lower.", "The ground state's band edges weren't searched for again with spin–orbit coupling, so its gap with that may be too wide.", "Without spin–orbit coupling, a wide gap in r²SCAN of an oxide of Bi is typically within about 10% of the measured edge of absorption."], "on_the_method": {"known_error": "This sort of defect wasn't checked systematically, but donors' levels deeper than 0.1 eV were 0.3 eV from measured ones on average, and anion vacancies' 0.5 eV."}}, "run_times": {"this_property": ["Our DFT code, r²SCAN single point (32 atoms, 24 k-points): 20 s on 4 vCPUs (AMD EPYC).", "Our DFT code, HSE06 single point with band energies (32 atoms, 12 k-points, bands at 5 k-points): 3.6 min on 16 vCPUs (AMD EPYC).", "Our DFT code, r²SCAN single point with band energies (32 atoms, 48 k-points, bands at 4 k-points): 12 s on 16 vCPUs (AMD EPYC).", "Our DFT code, r²SCAN DFPT Γ-point phonons, permittivity and Born charges with their ground state (32 atoms, 24 k-points, further k-points of its own for the field's response): 99 s on 16 vCPUs (AMD EPYC).", "pydefect, finite-size charge corrections, 24 runs: 2 to 7 s each on 4 vCPUs, summing to 58 s.", "Its runs, timed or not, include those on the perfect crystal, and the semilocal search for the defect's structures."]}}